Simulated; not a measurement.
{"formula": "HgCd2O3", "space_group": "R-3m", "property": "point defect", "of": {"defect": "O vacancy", "site": ["O", "3b", 0, 0, 0.5]}, "method": {"name": "DD-RSH-CAM supercell at one k-point, with the atoms held where r²SCAN left them after a search in PBEsol, and corrected for its size", "program": "VASP 6.6.1, with our DFT code for the band gap and the permittivities, and pydefect 0.10.1 for the correction", "known_error": "Seven anion vacancies' levels were 0.2 eV from measured ones on average."}, "notes": ["The remaining notes are on the crystal's structure and ground state.", "The gap of an oxide of Zn, Cd, In or tetravalent Sn in r²SCAN is often half the real one."], "caution": "Some of these results are doubtful; see the notes after them.", "structure": {"cell": {"a": 3.42, "c": 26.827}, "sites": [["Hg", "3a", 0, 0, 0], ["Cd", "6c", 0, 0, 0.2161], ["O", "3b", 0, 0, 0.5], ["O", "6c", 0, 0, 0.0736]], "relaxed_in": "r²SCAN", "starting_structure": "a calculated one from the Alexandria database"}, "values": {"stable_charges": null, "transition_levels": null}, "ground_state": {"method": "r²SCAN", "program": "our DFT code", "energy_above_hull_meV_per_atom": 7, "magnetic_order": "none"}, "notes_on_the_results": {"notes": ["Charges from +2 to 0 were calculated, in a supercell of 54 atoms whose images lie 10.3 Å apart. There, at one mean-value k-point, away from Γ, VASP relaxed six defect structures with PBEsol, and then, with r²SCAN, the best at each charge that the defect held. A relaxation stops, often at its first step in the second functional, once it is predicted to gain under 4 meV more in the first or 8 meV in the second, and that gain is counted. One that runs out of steps may have up to 50 meV left. The size correction (after Kumagai and Oba) uses a static permittivity of 11.8 to 12.6 by axis. Of two sites it is on the one that is lowest at a charge of +2, by 1.09 eV in PBEsol. Its other charges were started only there, and on another site its levels may differ.", "VASP then ran DD-RSH-CAM on three of the defect's structures and on the perfect cell, with the atoms held. Those are the states that were stable in r²SCAN or might become so, and the hybrid hasn't tested any other charge. The valence-band top is the perfect cell's highest level, moved by r²SCAN's step from its k-point to the true top, and the gap of 2.0 eV is DD-RSH-CAM's by our DFT code. These values leave out spin–orbit coupling, which widens the ground state's gap by 0.03 eV. DD-RSH-CAM's share of exact exchange falls from 100% at short range to 18% at long range, which is the inverse of the crystal's electronic permittivity, and is half way between at 0.4 Å.", "Its levels in DD-RSH-CAM aren't settled, since at a charge of +1 a carrier has a wide orbital, which in so small a cell gains up to 0.3 eV too much by exchange with itself.", "Counting from the valence-band top, the study from r²SCAN's energies, in HSE06's gap of 1.3 eV, has (+2/+1) shallow, about 0.074 eV from the conduction-band bottom by a hydrogen-like model; (+1/0) shallow, about 0.019 eV from the conduction-band bottom by a hydrogen-like model.", "These further numbers aren't settled. By DD-RSH-CAM's own states, at +2, +1 and 0, (+2/+1) lies 0.26 eV below the conduction-band bottom. The energy of so spread an electron depends on the cell. At its one k-point, the perfect crystal's lowest empty level lies 0.91 eV above the conduction-band bottom, and the electron gains up to 0.34 eV by exchange with itself."]}, "run_times": {"this_property": ["Our DFT code, r²SCAN DFPT permittivity and Born charges with their ground state (6 atoms, 512 k-points, 1,352-point k-mesh for the density and further k-points of its own for the field's response): 2.0 min on 16 vCPUs (AMD EPYC).", "Our DFT code, RPA@r²SCAN dielectric matrix at one q-point with its ground state (6 atoms, 16 k-points, 813 empty bands, 150 eV screening cutoff): 11 s on 4 vCPUs (AMD EPYC).", "Our DFT code, DD-RSH-CAM single point (6 atoms, 169 k-points): 32 s on 16 vCPUs (AMD EPYC).", "Our DFT code, DD-RSH-CAM's screened stand-in single point with band energies, 2 runs (6 atoms, 169 k-points): 43 s (bands at 1 k-point) and 56 s (bands at 3 k-points) on 16 vCPUs (AMD EPYC).", "Our DFT code, r²SCAN single point (6 atoms, 98 k-points): 15 s on 4 vCPUs (Intel Xeon).", "Our DFT code, HSE06 single point with band energies, 2 runs (6 atoms, 169 k-points): 24 s (bands at 1 k-point) and 40 s (bands at 3 k-points) on 16 vCPUs (AMD EPYC).", "Our DFT code, r²SCAN single point with band energies (6 atoms, 432 k-points, bands at 4 k-points): 6 s on 4 vCPUs (AMD EPYC).", "Our DFT code, r²SCAN DFPT Γ-point phonons, permittivity and Born charges with their ground state (6 atoms, 512 k-points, 1,352-point k-mesh for the density and further k-points of its own for the field's response): 15 min on 4 vCPUs (Intel Xeon Platinum 8488C).", "pydefect, finite-size charge corrections, 8 runs: 2 to 3 s each on 4 vCPUs, summing to 18 s.", "Its runs, timed or not, include those on the perfect crystal, and the semilocal search for the defect's structures."]}}